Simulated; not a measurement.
{"formula": "PbEuI4", "space_group": "C2/m", "property": "refractive index and optical absorption", "method": {"name": "r²SCAN+rVV10 by independent particles, moved to HSE06's gap, without excitons, local fields, phonons or spin–orbit coupling", "program": "dft", "known_error": "In our test on PbTe, whose gap spin–orbit coupling nearly closes, this method falsely made it a solar cell of 28% efficiency."}, "notes": ["Spin–orbit coupling, which is left out, may change the gap and this spectrum.", "The onsets share the error of HSE06's gap. In our tests on three rock-salt chalcogenides of divalent europium, HSE06's gap was 1 to 1.5 eV narrower than the measured one, and we have no test on its other compounds.", "Coordinates of k are in the reciprocal axes of the conventional cell.", "The remaining notes are on the crystal's structure and ground state.", "r²SCAN can make the volume of a compound of divalent Eu 5% too small.", "r²SCAN puts europium's filled 4f states too high, so the real gap may be much wider than r²SCAN's.", "The ground state's two gaps alone don't show whether spin–orbit coupling has inverted the bands.", "With spin–orbit coupling a gap in r²SCAN+rVV10 is usually too narrow, unless the bands are inverted, so it needn't be nearer the real one than the gap without.", "r²SCAN+rVV10 can choose the wrong magnetic order, or give one to a crystal that really has none."], "caution": "Some of these results are doubtful; see the notes after them.", "values": {"refractive_index_at_long_wavelengths": 2.07, "electronic_permittivity": 4.3, "refractive_index_at_589_nm": 2.15, "refractive_index_at_589_nm_by_polarisation": {"nearly perpendicular to the bc plane": 2.11, "at 3° from c": 2.16, "along b": 2.18}, "birefringence_at_long_wavelengths": 0.056, "birefringence_at_589_nm": 0.076, "abbe_number": null, "onset_of_direct_absorption_at_1_per_μm_eV": 3.15, "onset_above_band_gap_eV": 0.58, "onset_of_direct_absorption_at_10_per_μm_eV": 5.48, "direct_absorption_at_589_nm_per_μm": 0, "efficiency_of_an_ideal_solar_cell_0.5_μm_thick_by_direct_absorption_percent": 4.4}, "structure": {"cell": {"a": 16.109, "b": 4.602, "c": 8.003, "beta": 119.67}, "sites": [["Pb", "2a", 0, 0, 0], ["Eu", "2d", 0, 0.5, 0.5], ["I", "4i", 0.131, 0, 0.7977], ["I", "4i", 0.368, 0, 0.7011]], "relaxed_in": "r²SCAN+rVV10", "starting_structure": "a calculated one, made by putting other elements into a structure from the Materials Project or the Crystallography Open Database and relaxing it with the learned potential PET-OMat"}, "ground_state": {"method": "r²SCAN+rVV10", "program": "dft", "energy_above_hull_meV_per_atom": 4, "magnetic_order": "ferromagnetic", "kind_of_order_is_decided_in_this_method": false}, "notes_on_the_results": {"notes": ["Spin–orbit coupling takes much of r²SCAN+rVV10's gap, so this spectrum, which lacks it, may be far from the real one.", "Every transition is moved up by 1.82 eV, which makes the least direct gap 2.61 eV, as in HSE06. The band gap in HSE06 is 2.57 eV, and without a phonon or the flip of a spin nothing is absorbed between the two.", "The transition across r²SCAN+rVV10's least direct gap, at the zone-boundary point k = (1, 0, 0), is forbidden or nearly so: its Kane energy 2|p|²/m is under 0.01 eV. The first transition at that point whose mean Kane energy is 1 eV or more lies 2.52 eV higher.", "Direct absorption that is under 1 per μm, but can still matter in a thick piece, begins at the least direct gap of 2.61 eV.", "Some polarisation reaches 1 per μm at 3.03 eV, and at 3.27 eV all of them do, a spread of 0.24 eV. The first polarisation lies along c and the last at 9° from a, 70° apart.", "Up to 10 eV, the mean ε₂, smoothed by 0.1 eV, has peaks of 0.65 at 3.7 eV and 11 at 6.2 eV.", "The mean index rises by 0.0667 from 656 to 486 nm, for an Abbe number of 17.3, which doesn't count, since the crystal absorbs at or near those wavelengths.", "Sunlight (AM1.5G) offers 5.4 mA/cm² above the band gap of 2.57 eV, of which a film 500 nm thick on a mirror, with no reflection at its front, absorbs 2.1. With only the radiative loss of a perfect absorber with that gap, a film's efficiency would be 4.4%. That is as uncertain as the absorption near the edge.", "The shift exceeds the gap that it corrects, so the strength of the absorption near the edge is uncertain. Where that absorption is strong, the index is uncertain too, even at long wavelengths. In a magnet one shift for all transitions is crude, and those within an ion's own shell, which colour many such crystals, are missing. Local fields would lower the index and the absorption most for light polarised perpendicular to its layers. In our tests on four layered semiconductors, that index less the one within the layers was 0.2 to 0.6 too high, so a large birefringence may be half the real one, and a small one many times too small or of the wrong sign. With Pb, spin–orbit coupling could lower the edge by anything from almost nothing to about 1.2 eV, and no value from this spectrum is corrected for that. If p, d or f levels of Pb and I form a band edge, spin–orbit coupling mixes them, which can brighten a weak or forbidden transition, though not one that parity forbids, and can shrink the spread between polarisations. r²SCAN+rVV10 misplaces the f levels of Eu, so the transitions from or to them are unreliable.", "The remaining notes are on the crystal's structure and ground state.", "The magnetic order is undecided, since the lowest states are too close to rank with confidence."]}, "run_times": {"this_property": ["HSE06 single point with band energies (6 atoms, 36 k-points, bands at 6 k-points, spin-polarised): 42 s on 16 vCPUs (Intel Xeon).", "r²SCAN+rVV10 single point with independent-particle optics (6 atoms, 200 k-points, 100-point k-mesh for the optics, 108 bands, k·p interpolation between the k-points, spin-polarised): 22 s on 16 vCPUs (AMD EPYC).", "r²SCAN+rVV10 single point with independent-particle optics (6 atoms, 200 k-points, 1 k-point for the optics, 24 empty bands, spin-polarised): 58 s on 16 vCPUs (Intel Xeon).", "Together these used 33 vCPU-minutes."]}}